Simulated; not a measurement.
{"formula": "Li6WO6", "space_group": "R-3", "property": "electric field gradients and quadrupole couplings", "method": {"name": "r²SCAN", "program": "dft", "known_error": "In our tests on 74 crystals, 83 quadrupole couplings of various elements lay typically 10% from the measured ones, and within 25% four times in five, though small ones can be far off."}, "notes": ["The gradients are for atoms at rest. Vzz is the tensor's principal value of largest size. A coupling is the size of eQVzz/h, for the isotope's tabulated quadrupole moment Q (Stone, IAEA, INDC(NDS)-0833, 2021).", "Spin–orbit coupling is left out, which can move the gradients at and beside W. In our tests it moved some heavy elements' by next to nothing, and Bi's in Bi₂Se₃ by over half.", "We haven't compared a gradient at W with measurement, so the known error doesn't cover it.", "The remaining notes are on the crystal's structure and ground state.", "In a wide-gap oxide of Ti, V, Nb, Ta, Mo or W, the gap in r²SCAN is typically 0 to 15% below the measured edge of absorption, by our tests."], "caution": "Some of these results are doubtful; see the notes after them.", "values": {"sites": {"Li": {"Vzz_1e21_V_per_m2": -0.122, "asymmetry": 0.9, "Vzz_axis": "towards a neighbouring O", "isotope": "7Li", "quadrupole_coupling_size_MHz": 0.118, "highest_NQR_line_MHz": 0.066}, "W": {"Vzz_1e21_V_per_m2": 2.67, "asymmetry": 0.0}, "O": {"Vzz_1e21_V_per_m2": -1.12, "asymmetry": 0.51, "isotope": "17O", "quadrupole_coupling_size_MHz": 0.695, "highest_NQR_line_MHz": 0.199}}}, "structure": {"cell": {"a": 7.805, "c": 6.94}, "sites": [["Li", "18f", 0.0301, 0.2659, 0.6742], ["W", "3a", 0, 0, 0], ["O", "18f", 0.0601, 0.2256, 0.1594]], "relaxed_in": "r²SCAN", "starting_structure": "a calculated one from the Open Quantum Materials Database"}, "ground_state": {"method": "r²SCAN", "program": "dft", "energy_above_hull_meV_per_atom": 0, "magnetic_order": "none"}, "notes_on_the_results": {"notes": ["Where the asymmetry is near 1, Vzz's sign and axis say little."]}, "run_times": {"this_property": ["r²SCAN single point with electric field gradients (13 atoms, 325 k-points): 14 s on 4 vCPUs (Intel Xeon)."]}}